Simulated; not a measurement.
{"formula": "K2Tl3GaBr6", "space_group": "C2/m", "property": "effective masses", "method": {"name": "r²SCAN+rVV10 without spin–orbit coupling or phonons, as the bare bands' conductivity masses, averaged over each edge's carriers at 300 K", "program": "The DFT code and BoltzTraP2 26.3.1", "known_error": "In our tests against HSE06 with spin–orbit coupling, r²SCAN's mean masses were 8% off for the electrons of 12 semiconductors and 13% off for the holes of nine, which were mostly too light."}, "notes": ["A carrier's mass is the harmonic mean over directions.", "The distance to the next band is the least at one k-point, among the states within 0.1 eV of the edge.", "Spin–orbit coupling on its heavy atoms can change the masses markedly.", "Coordinates of k are in the reciprocal axes of the conventional cell.", "The remaining notes are on the crystal's structure and ground state.", "Without spin–orbit coupling, the gap in r²SCAN+rVV10 of a halide of Tl or Pb is typically about 10% too narrow.", "With spin–orbit coupling a gap in r²SCAN+rVV10 is usually too narrow, so it needn't be nearer the real one than the gap without."], "structure": {"cell": {"a": 20.15, "b": 4.589, "c": 9.261, "beta": 104.12}, "sites": [["K", "4i", 0.3352, 0, 0.1676], ["Tl", "2a", 0, 0, 0], ["Tl", "4i", 0.3318, 0, 0.663], ["Ga", "2c", 0, 0, 0.5], ["Br", "4i", 0.16, 0, 0.5861], ["Br", "4i", 0.1686, 0, 0.0808], ["Br", "4i", 0.4996, 0, 0.7377]], "relaxed_in": "r²SCAN+rVV10", "starting_structure": "a calculated one from the Alexandria database"}, "values": {"electron_mass_mₑ": 0.45, "electron_masses_by_direction_mₑ": {"along b": 0.33, "along c": 0.35, "normal to the bc plane": 1.2}, "electron_density_of_states_mass_mₑ": 0.75, "effective_density_of_conduction_states_at_300_K_per_cm3": 1.6e+19, "conduction_bottom_at": "zone-boundary point k = (1, 0, 0)", "distance_to_the_next_conduction_band_eV": 0.47, "hole_mass_mₑ": 0.68, "hole_masses_by_direction_mₑ": {"along c": 0.43, "along b": 0.49, "normal to the bc plane": 27}, "hole_density_of_states_mass_mₑ": 1.7, "effective_density_of_valence_states_at_300_K_per_cm3": 5.5e+19, "valence_top_at": "near k = (0, 0.5, 0)", "distance_to_the_next_valence_band_eV": 0.72}, "ground_state": {"method": "r²SCAN+rVV10", "program": "dft", "energy_above_hull_meV_per_atom": 63, "magnetic_order": "none"}, "run_times": {"this_property": ["r²SCAN+rVV10 single point with band energies, 6 runs (12 atoms, 24 k-points): from 10 s (bands at 40 k-points) to 29 s (bands at 263 k-points) on 16 vCPUs (Intel Xeon), summing to 2.0 min.", "r²SCAN+rVV10 single point with band energies (12 atoms, 24 k-points, bands at 1 k-point): 7 s on 4 vCPUs (Intel Xeon).", "BoltzTraP2, band interpolation and Boltzmann transport (12 atoms, 2 bands, 689 irreducible k-points): 23 s on 4 vCPUs (AMD EPYC).", "Together these used 34 vCPU-minutes."]}}